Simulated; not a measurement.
{"formula": "Cs3Pa2Se5F2", "space_group": "I4/mmm", "property": "Bader charges", "method": {"name": "r²SCAN+rVV10, with Bader's analysis of the density", "program": "our DFT code", "known_error": "In our tests on over 100 crystals, our DFT code's and VASP's mean charges of an element differed by 0.01 e in the median, and by about 0.3 e at most, in perchlorates, where our DFT code's match a calculation with all the electrons."}, "notes": ["Sites are numbered by element in the order of the structure's list, and are given only where an element's atoms differ by 0.05 e or more.", "A Bader charge is not an oxidation state: in a salt it's usually smaller, and in an alloy it also counts how the atoms share the space.", "Our own script averages the atoms' charges, and gives any maximum of the density on a bond between two like atoms of a non-metal or metalloid to those atoms.", "Electrons between the atoms, as in an electride, count as an atom's unless the density has a maximum there.", "The values leave out spin–orbit coupling.", "The remaining notes are on the crystal's structure and ground state.", "Few compounds of Pa have been made, so a missing competing phase is likelier than usual.", "A partly filled 5f shell has several states in r²SCAN, and a calculation can end in one that is up to 0.1 eV per atom above the lowest, with another gap and another ranking of the magnetic orders.", "r²SCAN puts the filled 5f levels of protactinium too high and the empty ones too low, which can close a gap.", "r²SCAN+rVV10 can give a metal moments that are too large, or that the real one lacks, and can choose the wrong order."], "caution": "The crystal's structure or ground state is in some doubt; see the notes after the results.", "structure": {"cell": {"a": 5.604, "c": 25.772}, "sites": [["Cs", "2a", 0, 0, 0], ["Cs", "4e", 0, 0, 0.1961], ["Pa", "4e", 0, 0, 0.393], ["Se", "2b", 0, 0, 0.5], ["Se", "8g", 0, 0.5, 0.1103], ["F", "4e", 0, 0, 0.3096]], "relaxed_in": "r²SCAN+rVV10", "starting_structure": "a calculated one from the Alexandria database"}, "values": {"mean_charges_e": {"Cs": 0.83, "Pa": 2.31, "Se": -1.11, "F": -0.78}, "charges_of_unlike_sites_e": {"Se1": -1.06, "Se2": -1.12}, "mean_basin_volumes_Å3": {"Cs": 39.5, "Pa": 20.0, "Se": 38.3, "F": 19.1}}, "ground_state": {"method": "r²SCAN+rVV10", "program": "our DFT code", "energy_above_hull_meV_per_atom": 34, "magnetic_order": "antiferromagnetic", "kind_of_order_is_decided_in_this_method": false}, "notes_on_the_results": {"notes": ["The basins leave out 4% of the cell, where the density is under 0.001 electrons per bohr³.", "The remaining notes are on the crystal's structure and ground state.", "The ground state's moments on protactinium are the spins alone, without the orbital moments that spin–orbit coupling brings. The real moments on protactinium, and their order, may be quite different, or they may vanish.", "The magnetic order is undecided, since the lowest states are too close to rank with confidence."]}, "run_times": {"this_property": ["Our DFT code, r²SCAN+rVV10 single point with Bader charges (24 atoms, 128 k-points, spin-polarised): 3.3 min on 16 vCPUs (AMD EPYC)."]}}